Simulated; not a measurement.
{"formula": "Rb2AuPuO6", "space_group": "I4/mmm", "property": "relaxed structure and formation energy", "method": {"name": "r²SCAN", "program": "dft", "known_error": "On compounds of Pa to Cm in our tests, with or without rVV10, it missed over 50 measured formation enthalpies by 0.07 to 0.08 eV per atom and 147 volumes by 2.2% on average."}, "notes": ["A learned potential took the relaxation's first steps, and DFT finished it. No distortion of lower symmetry was looked for, except any that an order of spins or orbitals brings, so the crystal may be unstable against one.", "The values with spin–orbit coupling rest on a further run, with no atom moved and the spins started along c. All the others leave it out. With Pa to Cm we haven't tested the coupling's effect on the formation energy against measurement, and it can differ much between functionals and between programs.", "The hull is built from a list of measured and predicted phases of these elements, in the same method. Most of those were relaxed by a learned potential and then loosely by DFT, which in a few left the potential's cell as it was.", "In our tests the cohesive energies of 22 transition metals missed by 0.4 eV per atom on average, and a compound carries its elements' errors in proportion.", "In our tests the cohesive energies of Th to Cm missed by up to 1 eV per atom.", "The density takes Pu's mass number as 244.", "A label such as O1 counts that element's sites, in the structure's order.", "The formation energy is relative to bcc Rb, fcc Au, distorted δ-Pu (not its usual form, antiferromagnetic in r²SCAN, unlike the real metal) and O₂ molecules.", "Our list of phases has no other structure of this formula, so none was compared.", "A partly filled 5f shell has several states in r²SCAN, and a calculation can end in one that is up to 0.1 eV per atom above the lowest, with another gap and another ranking of the magnetic orders.", "The moments on plutonium are the spins alone, without the orbital moment, which opposes the spin and is usually as large or larger. The real moments on plutonium, and their order, may be quite different, or they may vanish.", "Plutonium has no stable isotope, so this crystal is radioactive.", "Its gap is called direct or indirect in the zone of the magnetic cell, which is twice as large as the crystal's primitive cell and folds its bands. r²SCAN puts the filled 5f levels of plutonium too high and the empty ones too low, so the real gap may be much wider than r²SCAN's, as it was by 1.5 to 2 eV in our tests of three dioxides.", "With spin–orbit coupling a gap in r²SCAN is usually too narrow, so it needn't be nearer the real one than the gap without.", "r²SCAN can choose the wrong magnetic order, or give one to a crystal that really has none."], "structure": {"cell": {"a": 5.752, "c": 9.873}, "sites": [["Rb", "4d", 0, 0.5, 0.25], ["Au", "2a", 0, 0, 0], ["Pu", "2b", 0, 0, 0.5], ["O", "4e", 0, 0, 0.3149], ["O", "8h", 0.2428, 0.2428, 0]], "relaxed_in": "r²SCAN", "before_relaxation": {"source": "a calculated one from the Alexandria database", "space_group": "I4/mmm", "cell": {"a": 5.802, "c": 10.298}, "sites": [["Rb", "4d", 0, 0.5, 0.25], ["Au", "2a", 0, 0, 0], ["Pu", "2b", 0, 0, 0.5], ["O", "4e", 0, 0, 0.3183], ["O", "8h", 0.2445, 0.2445, 0]]}}, "values": {"formation_energy_eV_per_atom": -1.78, "energy_above_hull_meV_per_atom": 22, "cohesive_energy_eV_per_atom": 4.3, "band_gap_eV": 0.91, "gap_is_direct": false, "least_direct_gap_eV": 0.99, "density_g_per_cm3": 7.2, "volume_Å3_per_atom": 16.33, "magnetic_order": "antiferromagnetic", "kind_of_order_is_decided_in_this_method": true, "net_moment_μB_per_formula_unit": 0.0, "formation_energy_with_spin_orbit_eV_per_atom": -1.847, "band_gap_with_spin_orbit_eV": 0.74, "dimensions_of_bonding": 3, "is_polar": false, "nearest_neighbours_Å": {"Pu–O": 1.83, "Au–O": 1.98, "Rb–O": 2.95}, "neighbours": {"Rb": "12 O (4 at 2.95 and 8 at 3.20 Å) [distorted RbO₁₂ cuboctahedron]", "Au": "4 O at 1.98 Å [AuO₄ square]", "Pu": "6 O (2 at 1.83 and 4 at 2.09 Å, the nearest two 180° apart) [PuO₆ octahedron, uneven bonds]", "O1": "1 Pu at 1.83 Å and 4 Rb at 2.95 Å", "O2": "1 Au at 1.98 Å, 1 Pu at 2.09 Å and 4 Rb at 3.20 Å"}, "shortest_distances_of_other_pairs_Å": {"Rb–Au": 3.79, "Rb–Pu": 3.79}, "lowest_mixture_of_other_formulas": [{"formula": "RbPuO4", "space_group": "P2_1/c", "share_of_atoms": 0.6, "formation_energy_eV_per_atom": -2.411, "structure_is_by_analogy": true}, {"formula": "RbAuO2", "space_group": "Cmcm", "share_of_atoms": 0.4, "formation_energy_eV_per_atom": -0.89, "structure_is_from": "the Materials Project"}], "energy_above_that_mixture_meV_per_atom": 22}, "notes_on_the_results": {"notes": ["Through its 4 O, Au shares corners with 4 Pu. Through its 6 O, Pu shares corners with 4 Au. That count leaves out Rb."]}, "run_times": {"relaxation_and_ground_state": ["The learned potential PET-OMat, first guess at the structure, which DFT may not use (10 atoms): 10 s on 4 vCPUs (AMD EPYC).", "r²SCAN single point, 8 runs: from 12 s (10 atoms, 5×5×5 k-mesh, light settings) to 1.9 min (20 atoms, 64 k-points, spin-polarised, light settings) on 4 vCPUs (Intel Xeon), summing to 6.0 min.", "r²SCAN single point, 6 runs (spin-polarised): from 22 s to 94 s (both of those: 20 atoms, 64 k-points, light settings) on 16 vCPUs (Intel Xeon), summing to 4.7 min.", "r²SCAN relaxation (10 atoms, 5×5×5 k-mesh, spin-polarised, 7 steps): 42 s on 16 vCPUs (Intel Xeon).", "r²SCAN single point with band energies, 4 runs (20 atoms, spin-polarised): from 31 s (50 k-points, bands at 12 k-points) to 2.8 min (128 k-points, bands at 149 k-points) on 16 vCPUs (Intel Xeon), summing to 6.6 min.", "r²SCAN+SOC single point with band energies, 2 runs (20 atoms, 50 k-points): 4.5 min (bands at 12 k-points) and 22 min (with a search for the band edges over many further k-points) on 16 vCPUs (Intel Xeon).", "Together these used 11 vCPU-hours."]}}